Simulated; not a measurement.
{"formula": "Ba2Au3Sn5", "space_group": "C2/c", "property": "orbital make-up of the electronic states", "method": {"name": "r²SCAN, with Löwdin's projections of the states", "program": "our DFT code", "known_error": "In our tests on 61 crystals, our DFT code and VASP agreed within 0.05 eV on a centre and 1 point on a share nine times in ten, but another choice of orbitals often changes a share by 10 to 60% of itself, and typically moves a centre by 0.1 eV, or by 0.3 for an early metal's d and 0.7 for a metal's p."}, "notes": ["Our DFT code projects the states on free atoms' orbitals, made orthogonal by Löwdin's method, and our own script averages over energy, so counts and shares are approximate.", "A shell's centre is the mean energy of the middle 80% of its filled states, over all its element's atoms, and its marks are the means around their 10% and 90% points. Its count includes its share of the bonds, so a formally empty shell has one too.", "Energies are from the Fermi level, and states are counted down to −12 eV, or −17 for Ba 5p, Sn 5s and Sn 5p. A shell may have gaps between its marks, so its centre is a mean and needn't be a level. Weight in a distant band can pull a mark far out, and the centre too.", "Densities of states are of both spins, and are converged to about 5%, except beside narrow peaks and in dips. Those at the Fermi level are averaged over about 0.1 eV, so beside a steep edge they take in its tail.", "The rest of the states lies in shells that aren't named, such as most elements' outer s, or in no orbital, as between the atoms. Most metals' empty p shells aren't projected on, so their neighbours' counts and shares take in part of that weight.", "The empty d shell of Ba is projected on for the shares, and not for the counts.", "The d shell of Ba is wide enough to take in part of the neighbours' states, so its weight at the Fermi level can be too high.", "These states are calculated without spin–orbit coupling, which would split Au 5d, Ba 5p and Sn 5p."], "structure": {"cell": {"a": 13.248, "b": 13.773, "c": 6.978, "beta": 120.71}, "sites": [["Ba", "8f", 0.2493, 0.1263, 0.2566], ["Au", "4e", 0, 0.0169, 0.25], ["Au", "8f", 0.1271, 0.3748, 0.1374], ["Sn", "4e", 0, 0.2453, 0.25], ["Sn", "4e", 0, 0.5033, 0.25], ["Sn", "4e", 0, 0.7384, 0.25], ["Sn", "8f", 0.1336, 0.1134, 0.6563]], "relaxed_in": "r²SCAN", "starting_structure": "a calculated one from the Alexandria database"}, "values": {"filled_shells": {"Ba 5p": {"electrons_per_atom": 6.0, "centre_eV": -13.98, "lower_mark_eV": -14.1, "upper_mark_eV": -13.6}, "Au 5d": {"electrons_per_atom": 9.7, "centre_eV": -4.92, "lower_mark_eV": -5.8, "upper_mark_eV": -3.7}, "Sn 5s": {"electrons_per_atom": 1.6, "centre_eV": -7.29, "lower_mark_eV": -9.8, "upper_mark_eV": -2.3}, "Sn 5p": {"electrons_per_atom": 3.0, "centre_eV": -2.98, "lower_mark_eV": -7.1, "upper_mark_eV": -0.6}}, "states_at_the_fermi_level_per_eV_per_atom": 0.26, "mean_states_per_eV_per_atom_in_ranges_from_the_fermi_level": {"−1.5 to 0 eV": 0.43, "−0.3 to 0 eV": 0.37, "0 to 0.3 eV": 0.28, "0 to 1.5 eV": 0.34}, "shares_at_the_fermi_level_percent": {"Sn 5p": 57, "Ba 5d": 18, "Au 5d": 8, "Sn 5s": 7, "the rest": 11}, "states_at_the_fermi_level_per_eV_per_atom_of_its_element": {"Ba 5d": 0.23, "Au 5d": 0.068, "Sn 5s": 0.038, "Sn 5p": 0.3}}, "ground_state": {"method": "r²SCAN", "program": "our DFT code", "energy_above_hull_meV_per_atom": 0, "magnetic_order": "none"}, "notes_on_the_results": {"notes": ["Within 1.5 eV of the Fermi level the density of states, per eV and atom and averaged over about 0.1 eV, is highest (0.58) at the upper end of that range. Within 1.5 eV of the Fermi level it is lowest (0.26) at +0.05 eV."]}, "run_times": {"this_property": ["Our DFT code, r²SCAN single point with density of states, 2 runs (20 atoms, 96 k-points, 704-point k-mesh for the density of states): 1.8 min each on 16 vCPUs (AMD EPYC).", "Of these, the runs added for the analysis of the shells (methods run: r²SCAN) used 28 vCPU-minutes.", "Of these, the runs added for the analysis of the Fermi level (methods run: r²SCAN) used 29 vCPU-minutes.", "A calculation may also rest on runs that weren't added for it."]}}